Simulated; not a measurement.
{"formula": "K3NaCr2O8", "space_group": "C2/c", "property": "relaxed structure and formation energy", "method": {"name": "r²SCAN", "program": "dft", "known_error": "On oxides and halides in our tests, it missed measured formation enthalpies by 0.07 eV per atom and volumes by 1% on average. Its competing phases and elements may have used any of our builds. Put on one zero, their energies agreed within 0.13 meV per atom in nine of ten, but about one magnetic run in fifty ended in another state."}, "notes": ["The hull is built from a list of measured and predicted phases of these elements, in the same method. Most of those were relaxed by a learned potential and then loosely by DFT, which in a few left the potential's cell as it was.", "In our tests the cohesive energies of 22 transition metals missed by 0.4 eV per atom on average, and a compound carries its elements' errors in proportion.", "A label such as K1 counts that element's sites, in the structure's order.", "The formation energy is relative to bcc K, bcc Na, antiferromagnetic bcc Cr and O₂ molecules.", "In a chromate or an alkali metal's vanadate, the gap in r²SCAN can be too wide, as four were by 15 to 23% in our tests."], "values": {"formation_energy_eV_per_atom": -2.138, "energy_above_hull_meV_per_atom": 0, "cohesive_energy_eV_per_atom": 4.52, "band_gap_eV": 3.29, "gap_is_direct": false, "least_direct_gap_eV": 3.31, "density_g_per_cm3": 2.82, "volume_Å3_per_atom": 15.68, "magnetic_order": "none", "dimensions_of_bonding": 3, "is_polar": false, "nearest_neighbours_Å": {"Cr–O": 1.62, "Na–O": 2.34, "K–O": 2.61}, "neighbours": {"K1": "10 O at 2.78 to 3.35 Å [2 more O at 3.88 Å]", "K2": "9 O at 2.61 to 3.02 Å [1 more O at 3.55 Å]", "Na": "6 O (2 at 2.34, 2 at 2.35 and 2 at 2.39 Å) [NaO₆ octahedron, angles 84 to 96°]", "Cr": "4 O (1 at 1.62, 1 at 1.64 and 2 at 1.65 Å) [CrO₄ tetrahedron]", "O1": "1 Cr at 1.64 Å, 1 Na at 2.39 Å and 3 K (1 at 2.78, 1 at 2.94 and 1 at 2.95 Å)", "O2 and O4": "1 Cr at 1.65 Å, 1 Na at 2.34 to 2.35 Å and 4 K at 2.84 to 3.02 Å", "O3": "1 Cr at 1.62 Å and 3 K (1 at 2.61, 1 at 2.93 and 1 at 3.35 Å)"}, "shortest_distances_of_other_pairs_Å": {"K–Cr": 3.32, "K–Na": 3.53, "Na–Cr": 3.83}, "lowest_mixture_of_other_formulas": [{"formula": "K2CrO4", "space_group": "Pnma", "share_of_atoms": 0.75, "formation_energy_eV_per_atom": -2.149, "structure_is_from": "the Materials Project"}, {"formula": "Na2CrO4", "space_group": "Cmcm", "share_of_atoms": 0.25, "formation_energy_eV_per_atom": -2.063, "structure_is_from": "the Materials Project"}], "energy_above_that_mixture_meV_per_atom": -11}, "measured": ["Measured at an unlisted temperature: a = 10.117 Å, b = 5.843 Å, c = 15.024 Å and β = 90.03° (Fábry et al., Acta Crystallographica B, 1994; COD 2101079). The relaxed volume is 1.1% smaller. In the measured cell, the relaxed fractional coordinates put every atom within 0.15 Å of its measured place.", "Measured on K3Na(CrO4)2 (hexagonal, P-3m1): density 2.767 g/cm³.", "Measured: volume 15.86 Å³/atom (diffraction)."], "structure": {"cell": {"a": 10.059, "b": 5.83, "c": 14.971, "beta": 89.75}, "sites": [["K", "4e", 0, 0.0564, 0.25], ["K", "8f", 0.172, 0.4796, 0.5858], ["Na", "4a", 0, 0, 0], ["Cr", "8f", 0.1625, 0.4832, 0.8644], ["O", "8f", 0.0829, 0.2416, 0.8836], ["O", "8f", 0.0826, 0.306, 0.4149], ["O", "8f", 0.1718, 0.4613, 0.2583], ["O", "8f", 0.1876, 0.0336, 0.092]], "relaxed_in": "r²SCAN", "before_relaxation": {"source": "a measured one from the Crystallography Open Database", "space_group": "C2/c", "cell": {"a": 10.117, "b": 5.843, "c": 15.024, "beta": 90.03}, "sites": [["K", "4e", 0, 0.0316, 0.25], ["K", "8f", 0.1683, 0.4891, 0.5839], ["Na", "4a", 0, 0, 0], ["Cr", "8f", 0.1653, 0.4908, 0.8633], ["O", "8f", 0.087, 0.2541, 0.8902], ["O", "8f", 0.0866, 0.2918, 0.4097], ["O", "8f", 0.17, 0.4755, 0.2562], ["O", "8f", 0.1832, 0.019, 0.0956]]}}, "notes_on_the_results": {"notes": ["DFT reaches this structure both by itself and after a learned potential has taken the relaxation's first steps. No distortion of lower symmetry was looked for, except any that an order of spins or orbitals brings, so the crystal may be unstable against one.", "Through its 6 O, Na shares corners with 6 Cr. Through its 4 O, Cr shares corners with 3 Na. That count leaves out K.", "Another structure of this formula, a measured one (COD 2101077) in space group P-3m1, lies 1 meV per atom above the crystal, which counts as a tie, and has nearly the same volume.", "No moments survive from a start with parallel spins.", "The band gap is indirect, from Γ to the zone-boundary point k = (0.5, 0.5, 0.5). The least direct gap lies at the zone-boundary point k = (0.5, 0.5, 0). Here k is in the reciprocal axes of the conventional cell."]}, "run_times": {"relaxation_and_ground_state": ["The learned potential PET-OMat, first guess at the structure, which DFT may not use (28 atoms): 11 s on 4 vCPUs (Intel Xeon).", "r²SCAN single point, 2 runs (28 atoms, 24 k-points, spin-polarised): 41 to 89 s each on 4 vCPUs.", "r²SCAN single point (28 atoms, 98 k-points): 16 s on 16 vCPUs (AMD EPYC).", "r²SCAN relaxation, 2 runs (28 atoms): 14 s (16 k-points, 5 steps) and 26 s (24 k-points, 6 steps) on 4 vCPUs.", "r²SCAN single point with band energies, 2 runs (28 atoms, 24 k-points): 17 s (bands at 50 k-points) and 22 s (bands at 51 k-points) on 4 vCPUs.", "Together these used 19 vCPU-minutes."]}}